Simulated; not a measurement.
{"formula": "HfCuSi", "space_group": "I4/mmm", "property": "optical response and colour of a metal", "method": {"name": "r²SCAN", "program": "dft", "known_error": "In our tests on 21 metals, its reflectance near 633 nm missed the measured one by 4 percentage points in the median, but by 19 to 28 in copper, TiN and AuAl₂, and in an earlier test by 38 in VN."}, "notes": ["The spectrum is that of independent particles, without local fields or spin–orbit coupling. The free electrons' damping isn't calculated, but taken as 0.1 eV. The transitions between bands are smeared by 0.1 eV, and their lifetimes, which would smooth peaks and dips, are left out.", "A reflectance is a flat surface's at normal incidence, and the colour is that of its mirror reflection in daylight. They and ε are means over polarisations. The film is free-standing and has that mean ε, and the sunlight is AM1.5G. The sphere is far smaller than the wavelength, and a value for a range is a mean over photon energy.", "r²SCAN puts the filled d bands of Cu too high, so any transitions from them begin too low, in a true metal by some tenths of an eV.", "The lowest plasmon is taken as the first energy at which ε₁ rises through zero with an ε₂ under 2, or under 5 if that zero is sharp. The strongest peak of energy loss can lie far higher. Over 8 eV ε₁ often grazes zero, so the plasmon can be many eV wide, and another zero could have counted. Its energy hasn't been tested against measurement."], "structure": {"cell": {"a": 3.706, "c": 13.211}, "sites": [["Hf", "4e", 0, 0, 0.1719], ["Cu", "4c", 0, 0.5, 0], ["Si", "4e", 0, 0, 0.3781]], "relaxed_in": "r²SCAN", "starting_structure": "a guess, made by putting other elements into another crystal's structure, and relaxing or resizing it with learned potentials"}, "values": {"unscreened_plasma_energy_of_free_electrons_eV": 4.46, "least_unscreened_plasma_energy_over_polarisations_eV": 4.21, "polarisation_of_plasmon_and_onset": "none, as they are those of the mean ε", "lowest_plasmon_eV": 18.19, "interband_onset_eV": null, "reflectance_percent": {"450 nm": 46, "550 nm": 47, "633 nm": 48, "650 nm": 48}, "permittivity_at_633_nm": {"ε1": 7.4, "ε2": 18}, "interband_ε2": {"0.5 eV": 33, "0.75 eV": 22, "1 eV": 16, "1.25 eV": 13, "1.5 eV": 12, "2 eV": 18, "3 eV": 15, "5 eV": 9.6}, "colour_CIELAB": {"L*": 75, "a*": 0, "b*": 1, "C*": 1}, "sunlight_absorbed_by_an_opaque_piece_percent": 49, "daylight_through_a_10_nm_film_percent": 25, "width_of_hyperbolic_range_eV": 0.0, "absorption_of_a_small_sphere_in_water_um2_per_um3": {"400 to 700 nm": 13, "700 to 1350 nm": 7.0}, "mean_interband_ε2_from_800_to_2500_nm": 18}, "ground_state": {"method": "r²SCAN", "program": "dft", "energy_above_hull_meV_per_atom": 0, "magnetic_order": "none"}, "notes_on_the_results": {"notes": ["The free electrons' plasma energy is 4.46 eV (4.6 across c and 4.2 along c). The mean ε₁ first rises through zero at 1.21 eV, but with an ε₂ of 15 that is too damped to count as a plasmon. The lowest zero that is sharp, or has little loss, is the plasmon at 18.19 eV.", "Up to 8 eV, the mean ε₂ of the transitions between bands has a local peak of 18 at 1.9 eV. It is already over 1 at 0.3 eV, the lowest energy that is looked at, so no onset is given. A clear window, in which it stays under 1 just above the plasmon, is looked for only where the plasmon lies under 5 eV.", "At 633 nm, depending on the polarisation, it reflects 49% across c and 46% along c, a contrast of 2 points by the unrounded values.", "Between 0.5 and 5 eV, a small sphere of it in water absorbs with its most prominent peak at 1.16 eV, where its cross-section for each volume is 8.9 μm² per μm³ and ε is −0.37 + 11i for the polarisation that absorbs most. By 5 eV that cross-section has risen further, to 46. The sphere's plasmon needs ε₁ near −3.5 and a small ε₂.", "From 5.16 eV to 6.09 eV, ε₁ is negative for one polarisation and positive for another, and that is the widest of several such stretches. But to count as hyperbolic it has to be larger in size than ε₂ in both, and no such range is 0.05 eV wide. Within that stretch it comes nearest at 5.32 eV, where ε is −0.40 + 9.7i across c and 1.7 + 9.3i along c."]}, "run_times": {"this_property": ["r²SCAN single point with independent-particle optics (6 atoms, 800 k-points, 400-point k-mesh for the optics, 89 bands, k·p interpolation between the k-points): 64 s on 4 vCPUs (Intel Xeon)."]}}